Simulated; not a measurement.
{"formula": "LiCaAlN2", "space_group": "P2_1/c", "property": "Seebeck coefficient against doping and temperature", "of": {"carriers": "holes"}, "method": {"name": "Boltzmann equation at a constant relaxation time, on r²SCAN's bands with spin–orbit coupling", "program": "The DFT code and BoltzTraP2 26.3.1", "known_error": "In our only tests with gaps over 1 eV in r²SCAN, on three oxides and TiCoSb, whose gaps reach 2.2 eV, it fell short of all 14 measured coefficients, typically by a third."}, "notes": ["BoltzTraP2 interpolated the bands from 542 k-points that symmetry leaves distinct, and misses further points near the edges by about 1 meV.", "Each mass is that of one parabolic band with as many holes and the same conductivity or Seebeck coefficient.", "The values without an axis are for grains of all orientations side by side. In so low a symmetry the axes are the conductivity's principal ones, which are found anew at each doping and temperature.", "While one sign of carrier conducts, the coefficient depends on how the relaxation time changes with energy, and not on its length. The second set of values has scattering in proportion to the density of states, which in doped crystals missed measurements by more, nearly always falling short, and sometimes had the wrong sign.", "Doping only moves the Fermi level in the static crystal's bands, which is crude at 10²¹ per cm³. Phonon drag and polarons are left out, and whether the crystal can be so doped or so heated isn't calculated.", "The remaining notes are on the crystal's structure and ground state.", "The gap in r²SCAN is typically 20 to 30% too narrow, by our tests."], "caution": "Some of these results are doubtful; see the notes after them.", "values": {"net_doping_per_cm3": [1e+18, 1e+19, 1e+20, 1e+21], "seebeck_coefficient_microvolt_per_K": {"300 K": [668, 471, 280, 126], "600 K": [777, 578, 382, 195], "900 K": [825, 627, 429, 235]}, "seebeck_coefficient_with_scattering_by_density_of_states_microvolt_per_K": {"300 K": [576, 379, 194, 59], "600 K": [691, 493, 297, 121], "900 K": [754, 555, 358, 169]}, "seebeck_coefficient_by_axis_microvolt_per_K": {"best conducting": {"300 K": [660, 462, 271, 121], "600 K": [770, 572, 376, 191], "900 K": [820, 621, 423, 229]}, "second": {"300 K": [662, 464, 272, 122], "600 K": [769, 571, 374, 189], "900 K": [819, 621, 423, 229]}, "third": {"300 K": [706, 508, 315, 143], "600 K": [801, 602, 405, 212], "900 K": [844, 646, 448, 252]}}, "conductivity_over_relaxation_time_1e18_per_ohm_m_s": {"300 K": [0.018, 0.18, 1.8, 16], "600 K": [0.015, 0.15, 1.5, 14], "900 K": [0.011, 0.11, 1.1, 11]}, "conductivity_over_relaxation_time_by_axis_1e18_per_ohm_m_s": {"best conducting": {"300 K": [0.024, 0.24, 2.4, 20], "600 K": [0.019, 0.18, 1.8, 17], "900 K": [0.014, 0.14, 1.4, 13]}, "second": {"300 K": [0.021, 0.21, 2.0, 18], "600 K": [0.016, 0.16, 1.6, 14], "900 K": [0.012, 0.12, 1.2, 11]}, "third": {"300 K": [0.0094, 0.094, 0.97, 11], "600 K": [0.0097, 0.097, 0.97, 9.6], "900 K": [0.0083, 0.083, 0.83, 8.0]}}, "fermi_level_below_the_valence_band_top_eV": {"300 K": [-0.13, -0.07, 0.0, 0.09], "600 K": [-0.33, -0.21, -0.09, 0.05], "900 K": [-0.56, -0.38, -0.2, -0.01]}, "conductivity_mass_in_electron_masses": {"300 K": [1.5, 1.5, 1.6, 1.7], "600 K": [1.9, 1.9, 1.9, 2.1], "900 K": [2.5, 2.5, 2.5, 2.7]}, "seebeck_mass_in_electron_masses": {"300 K": [3.9, 3.9, 4.0, 4.8], "600 K": [4.5, 4.5, 4.5, 4.6], "900 K": [4.4, 4.4, 4.4, 4.3]}, "highest_power_factor_over_relaxation_time_1e10_W_per_m_K2_s": {"300 K": 26, "600 K": 51, "900 K": 58}, "doping_at_that_power_factor_per_cm3": {"300 K": 1e+21, "600 K": 1e+21, "900 K": 1e+21}, "seebeck_coefficient_at_that_power_factor_microvolt_per_K": {"300 K": 126, "600 K": 195, "900 K": 235}, "gap_of_these_bands_eV": 3.27}, "structure": {"cell": {"a": 5.751, "b": 6.845, "c": 5.783, "beta": 90.19}, "sites": [["Li", "4e", 0.132, 0.099, 0.0913], ["Ca", "4e", 0.4723, 0.1284, 0.759], ["Al", "4e", 0.1205, 0.6397, 0.0736], ["N", "4e", 0.2116, 0.1067, 0.4344], ["N", "4e", 0.2314, 0.647, 0.3928]], "relaxed_in": "r²SCAN", "starting_structure": "a calculated one from the Materials Project"}, "ground_state": {"method": "r²SCAN", "program": "dft", "energy_above_hull_meV_per_atom": 0, "magnetic_order": "none"}, "notes_on_the_results": {"notes": ["The bands have a gap of 3.27 eV, against a gap of 3.27 eV without spin–orbit coupling.", "Within 0.3 eV of their top, the valence bands have maxima at Γ (one valley, shared by 2 bands), at Γ (one valley, 0.07 eV lower), at the zone-boundary point k = (0.5, 0, −0.5) (one valley, shared by 2 bands, 0.12 eV lower), at a point near k = (0.36, 0.5, −0.25) (2 valleys, 0.22 eV lower) and further off at other points. Here k is in the reciprocal axes of the conventional cell. Valleys with a barrier of under 15 meV between them count as one.", "The highest power factor is sought among the dopings of 10¹⁷ to 10²¹ per cm³ that give the coefficient the carriers' own sign, and leave the Fermi level within 0.5 eV of the gap. At 300, 600 and 900 K it is still rising at one of those limits."]}, "run_times": {"this_property": ["r²SCAN+SOC single point with band energies, 3 runs (20 atoms, 36 k-points): from 26 s (bands at 63 k-points) to 82 s (bands at 255 k-points) on 16 vCPUs (Intel Xeon), summing to 3.1 min.", "BoltzTraP2, band interpolation and Boltzmann transport (20 atoms, 15 bands, 542 irreducible k-points): 8 s on 4 vCPUs (Intel Xeon).", "BoltzTraP2, band interpolation and search for valleys (20 atoms, 15 bands, 542 irreducible k-points): 4 s on 4 vCPUs (Intel Xeon).", "Together these used 51 vCPU-minutes."]}}